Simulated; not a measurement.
{"formula": "Li4Ba", "space_group": "P6_3/mmc", "property": "electric field gradients and quadrupole couplings", "method": {"name": "r²SCAN", "program": "dft", "known_error": "In our tests on 74 crystals, 83 quadrupole couplings of various elements lay typically 10% from the measured ones, and within 25% four times in five, though small ones can be far off."}, "notes": ["The gradients are for atoms at rest. Vzz is the tensor's principal value of largest size. A coupling is the size of eQVzz/h, for the isotope's tabulated quadrupole moment Q (Stone, IAEA, INDC(NDS)-0833, 2021). A site's number counts its element's sites in the structure's order."], "caution": "Some of these results are doubtful; see the notes after them.", "structure": {"cell": {"a": 10.892, "c": 8.993}, "sites": [["Li", "2a", 0, 0, 0], ["Li", "4f", "1/3", "2/3", 0.0858], ["Li", "6h", 0.9008, 0.8016, 0.25], ["Li", "12k", 0.163, 0.326, 0.0664], ["Ba", "6h", 0.5277, 0.0554, 0.25]], "relaxed_in": "r²SCAN", "starting_structure": "a measured one from the Crystallography Open Database"}, "values": {"sites": {"Li1": {"Vzz_1e21_V_per_m2": 0.01}, "Li2": {"Vzz_1e21_V_per_m2": 0.02}, "Li3": {"Vzz_1e21_V_per_m2": 0.01}, "Li4": {"Vzz_1e21_V_per_m2": 0.04}, "Ba": {"Vzz_1e21_V_per_m2": -3.07, "asymmetry": 0.14, "isotope": "137Ba", "quadrupole_coupling_size_MHz": 17.5, "highest_NQR_line_MHz": 8.79}}}, "ground_state": {"method": "r²SCAN", "program": "dft", "energy_above_hull_meV_per_atom": 0, "magnetic_order": "none"}, "notes_on_the_results": {"notes": ["At Li1, a coarser mesh of k-points changes the gradient by 66%.", "At Li2, a coarser mesh of k-points changes the gradient by 24%.", "At Li3, a coarser mesh of k-points changes the gradient by 63%.", "At Ba, a coarser mesh of k-points may change the gradient by up to a quarter, or by 0.04 × 10²¹ V/m² where it is small.", "At Li1 the asymmetry comes out as 0.00, with Vzz along c, and 7Li's coupling and highest NQR line as 0.0088 and 0.0044 MHz. Only Vzz is given as a value, and it shows only that the gradient is near zero, since in a metal so small a one may be mostly the k-mesh's noise.", "At Li2 the asymmetry comes out as 0.00, with Vzz along c (towards a neighbouring Li), and 7Li's coupling and highest NQR line as 0.024 and 0.012 MHz. Only Vzz is given as a value, and it shows only that the gradient is near zero, since in a metal so small a one may be mostly the k-mesh's noise.", "At Li3 the asymmetry comes out as 0.98, and 7Li's coupling and highest NQR line as 0.008 and 0.0046 MHz. Only Vzz is given as a value, and it shows only that the gradient is near zero, since in a metal so small a one may be mostly the k-mesh's noise.", "At Li4 the asymmetry comes out as 0.25, with Vzz at right angles to c, and 7Li's coupling and highest NQR line as 0.039 and 0.02 MHz. Only Vzz is given as a value, and it shows only that the gradient is near zero, since in a metal so small a one may be mostly the k-mesh's noise.", "Where the asymmetry is near 1, Vzz's sign and axis say little."]}, "run_times": {"this_property": ["r²SCAN single point with electric field gradients, 2 runs (30 atoms): 9 s (80 k-points) and 16 s (150 k-points) on 16 vCPUs (AMD EPYC)."]}}